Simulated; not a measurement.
{"formula": "Mg2SiO4", "space_group": "Pnma", "property": "relaxed structure and ground state", "method": {"name": "r²SCAN+rVV10", "program": "dft", "in_general": "The crystal is relaxed with density functional theory in a plane-wave PAW code, using r²SCAN+rVV10, with spin. That is r²SCAN, a meta-GGA functional, with the nonlocal rVV10 term for dispersion forces. DFT starts from a learned potential's guess (PET-MAD or PET-OMat) where that lies near the starting structure, and from the starting structure too where the guess goes far. A few collinear magnetic orders are tried wherever a moment survives, and the relaxation keeps the starting symmetry unless such an order lowers it. All this is at 0 K, for perfectly ordered crystals, without zero-point energy, spin–orbit coupling or a Hubbard U."}, "values": {"volume_Å3_per_atom": 10.24, "density_g_per_cm3": 3.26, "formation_energy_eV_per_atom": -3.127, "cohesive_energy_eV_per_atom": 5.96, "band_gap_eV": 5.64, "least_direct_gap_eV": 5.64, "magnetic_order": "none"}, "structure": {"cell": {"a": 10.144, "b": 5.957, "c": 4.745}, "sites": [["Mg", "4a", 0, 0, 0], ["Mg", "4c", 0.2233, 0.25, 0.4909], ["Si", "4c", 0.406, 0.25, 0.926], ["O", "4c", 0.0539, 0.25, 0.7221], ["O", "4c", 0.4084, 0.25, 0.2664], ["O", "8d", 0.1634, 0.5321, 0.2759]], "relaxed_in": "r²SCAN+rVV10", "starting_structure": "a measured one from the Crystallography Open Database", "before_relaxation": {"space_group": "Pnma", "cell": {"a": 10.201, "b": 5.983, "c": 4.755}, "sites": [["Mg", "4a", 0, 0, 0], ["Mg", "4c", 0.2227, 0.25, 0.4915], ["Si", "4c", 0.406, 0.25, 0.9264], ["O", "4c", 0.0531, 0.25, 0.7211], ["O", "4c", 0.4084, 0.25, 0.2653], ["O", "8d", 0.1627, 0.5332, 0.2778]]}}, "measured": ["Measured at an unlisted temperature: a = 10.201 Å, b = 5.983 Å and c = 4.755 Å (Yamazaki and Toraya, Journal of Applied Crystallography, 1999; COD 9014297). The relaxed volume is 1.2% smaller. In the measured cell, the relaxed fractional coordinates put every atom within 0.02 Å of its measured place."], "notes_on_the_results": {"notes": ["Relaxed Mg₂SiO₄: space group Pnma, 28 atoms in the primitive cell, 10.24 Å³ per atom, 3.26 g/cm³", "Neighbours: Mg1 has 6 O (2 at 2.06, 2 at 2.08 and 2 at 2.12 Å) [MgO₆ octahedron, angles 75 to 105°]. Mg2 has 6 O at 2.04 to 2.20 Å [MgO₆ octahedron, angles 72 to 109°]. Si has 4 O (1 at 1.61, 2 at 1.64 and 1 at 1.66 Å) [SiO₄ tetrahedron, angles 102 to 116°]. O1 has 1 Si at 1.66 Å and 3 Mg (1 at 2.04 and 2 at 2.06 Å). O2 has 1 Si at 1.61 Å and 3 Mg (2 at 2.08 and 1 at 2.16 Å). O3 has 1 Si at 1.64 Å and 3 Mg (1 at 2.06, 1 at 2.12 and 1 at 2.20 Å). The shortest Mg–Si distance is 2.69 Å, Mg–Mg 2.98 Å and Si–Si 3.61 Å.", "Formation energy: −3.127 eV per atom, from hcp Mg (space group P6_3/mmc), Si (space group Fd-3m) and O₂ molecules.", "Magnetism: no moments survive from a start with parallel spins.", "Band gap (r²SCAN+rVV10): 5.64 eV, direct, at Γ."]}, "run_times": {"this_calculation": ["r²SCAN+rVV10 single point, 2 runs (28 atoms): 6 s (140 k-points) and 11 s (36 k-points, spin-polarised) on 16 vCPUs (AMD EPYC).", "r²SCAN+rVV10 relaxation (28 atoms, 36 k-points, 6 steps): 44 s on 16 vCPUs (Intel Xeon).", "r²SCAN+rVV10 single point with band energies (28 atoms, 36 k-points, bands at 72 k-points): 11 s on 16 vCPUs (AMD EPYC).", "r²SCAN+rVV10 single point with band energies (28 atoms, 36 k-points, bands at 4 k-points): 21 s on 4 vCPUs (Intel Xeon).", "Together these used 21 vCPU-minutes."]}}